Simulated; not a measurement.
{"formula": "La6Ru2PtCl3", "space_group": "C2/m", "property": "electric field gradients and quadrupole couplings", "method": {"name": "r²SCAN+rVV10", "program": "dft", "known_error": "In our tests on 74 crystals, 83 quadrupole couplings of various elements lay typically 10% from the measured ones, and within 25% four times in five, though small ones can be far off."}, "notes": ["The gradients are for atoms at rest. Vzz is the tensor's principal value of largest size. A coupling is the size of eQVzz/h, for the isotope's tabulated quadrupole moment Q (Stone, IAEA, INDC(NDS)-0833, 2021). A site's number counts its element's sites in the structure's order.", "Spin–orbit coupling is left out, which can move the gradients at and beside Pt. In our tests it moved some heavy elements' by next to nothing, and Bi's in Bi₂Se₃ by over half."], "caution": "Some of these results are doubtful; see the notes after them.", "structure": {"cell": {"a": 7.135, "b": 12.363, "c": 7.924, "beta": 107.48}, "sites": [["La", "4i", 0.2762, 0, 0.7914], ["La", "8j", 0.2419, 0.1727, 0.2079], ["Ru", "4g", 0, 0.3337, 0], ["Pt", "2a", 0, 0, 0], ["Cl", "2d", 0, 0.5, 0.5], ["Cl", "4h", 0, 0.1694, 0.5]], "relaxed_in": "r²SCAN+rVV10", "starting_structure": "a calculated one from the Alexandria database"}, "values": {"sites": {"La1": {"Vzz_1e21_V_per_m2": -3.46, "asymmetry": 0.1, "isotope": "139La", "quadrupole_coupling_size_MHz": 17.2, "highest_NQR_line_MHz": 3.69}, "La2": {"Vzz_1e21_V_per_m2": -3.49, "asymmetry": 0.01, "isotope": "139La", "quadrupole_coupling_size_MHz": 17.4, "highest_NQR_line_MHz": 3.73}, "Ru": {"Vzz_1e21_V_per_m2": -6.72, "asymmetry": 0.01, "isotope": "101Ru", "quadrupole_coupling_size_MHz": 74.7, "highest_NQR_line_MHz": 22.4}, "Pt": {"Vzz_1e21_V_per_m2": null}, "Cl1": {"Vzz_1e21_V_per_m2": -0.58, "asymmetry": 0.52, "Vzz_axis": "at 90° to its shortest bond (to La)", "isotope": "35Cl", "quadrupole_coupling_size_MHz": 1.15, "highest_NQR_line_MHz": 0.602}, "Cl2": {"Vzz_1e21_V_per_m2": 0.27, "asymmetry": 0.8, "Vzz_axis": "at 45° to its shortest bond (to La)", "isotope": "35Cl", "quadrupole_coupling_size_MHz": 0.541, "highest_NQR_line_MHz": 0.298}}}, "ground_state": {"method": "r²SCAN+rVV10", "program": "dft", "energy_above_hull_meV_per_atom": 0, "magnetic_order": "none"}, "notes_on_the_results": {"notes": ["In 10²¹ V/m², Vzz comes out as −24.5 (asymmetry 0.04) at Pt. That isn't given as a value, since it's what is left of large parts that cancel, on which our codes have disagreed.", "By Löwdin's projections, Cl1's p orbital along the axis of Vzz holds 1.82 electrons, and the two across it 1.82 each on average; Cl2's p orbital along the axis of Vzz holds 1.81 electrons, and the two across it 1.82 each on average. These counts move charge from anions to cations, so they compare only between sites with like neighbours, and to about 0.03 electron. In our tests an imbalance of under 0.2 electron followed the gradient poorly.", "At La1, La2 and Ru, a coarser mesh of k-points may change the gradient by up to a quarter, or by 0.04 × 10²¹ V/m² where it is small."]}, "run_times": {"this_property": ["r²SCAN+rVV10 single point with electric field gradients, 2 runs (12 atoms): 20 s (294 k-points) and 68 s (648 k-points) on 16 vCPUs (Intel Xeon).", "r²SCAN+rVV10 single point (12 atoms, 294 k-points): 37 s on 16 vCPUs (Intel Xeon).", "Together these used 33 vCPU-minutes."]}}